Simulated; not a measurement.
{"formula": "Sr3OS2", "space_group": "C2/c", "property": "band gap under pressure", "method": {"name": "r²SCAN, from cells of slightly less and more volume with the shape and atoms relaxed, at 0 K", "program": "dft", "known_error": "In our tests of r²SCAN on nine mostly stiff crystals without moments, the gap's dE/d ln V was on average 1.0 eV from the measured one and its dE/dP 7 meV per GPa, though a soft crystal's error per GPa can be many times that."}, "notes": ["The remaining notes are on the crystal's structure and ground state.", "The gap in r²SCAN is typically 20 to 30% too narrow, by our tests."], "structure": {"cell": {"a": 12.861, "b": 5.972, "c": 8.011, "beta": 108.15}, "sites": [["Sr", "4e", 0, 0.0467, 0.25], ["Sr", "8f", 0.1464, 0.4998, 0.5733], ["O", "4e", 0, 0.4586, 0.25], ["S", "8f", 0.1709, 0.0008, 0.0854]], "relaxed_in": "r²SCAN", "starting_structure": "a calculated one from the Alexandria database"}, "values": {"gap_slope_with_pressure_meV_per_GPa": -48.8, "gap_slope_with_log_volume_eV": 2.56, "least_direct_gap_slope_with_log_volume_eV": 3.08, "hydrostatic_bulk_modulus_GPa": 52.4}, "ground_state": {"method": "r²SCAN", "program": "dft", "energy_above_hull_meV_per_atom": 114, "band_gap_eV": 3.01, "magnetic_order": "none"}, "notes_on_the_results": {"notes": ["With 2% less and more volume (steps of 0.02 in ln V), and the shape and atoms relaxed, the pressure changes by +1.10 and −1.00 GPa, which is a bulk modulus of 52.4 GPa. Each 1% of volume changes a by 0.25%, b by 0.47% and c by 0.28%, and the angles too.", "The r²SCAN gap changes by −54 meV when squeezed and by +49 meV when stretched, so dE/d ln V is 2.56 eV and dE/dP is −48.8 meV per GPa.", "The least direct gap changes by −63 meV when squeezed and by +60 meV when stretched, so its dE/d ln V is 3.08 eV and its dE/dP is −58.7 meV per GPa."]}, "run_times": {"this_property": ["r²SCAN relaxation in a fixed cell, 7 runs (12 atoms, 135 k-points): from 12 s (1 step) to 22 s (3 steps) on 16 vCPUs (Intel Xeon), summing to 1.9 min.", "r²SCAN single point with band energies, 3 runs (12 atoms, 36 k-points, bands at 52 k-points): 43 to 45 s each on 4 vCPUs (Intel Xeon), summing to 2.2 min.", "Together these used 38 vCPU-minutes."]}}